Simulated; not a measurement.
{"formula": "RbGdCdS3", "space_group": "Cmcm", "property": "refractive index and optical absorption", "method": {"name": "r²SCAN+rVV10 by independent particles, moved to HSE06's gap, without excitons, local fields, phonons or spin–orbit coupling", "program": "dft", "known_error": "We have no test on magnets, and in our tests on 54 other crystals with direct gaps over 1.2 eV, it missed the refractive index measured below the gap by 3% on average."}, "notes": ["In a magnet one shift for all transitions is crude, and those within an ion's own shell, which colour many such crystals, are missing. r²SCAN+rVV10 misplaces the f levels of Gd, so the transitions from or to them are unreliable.", "The onsets share the error of HSE06's gap. In our tests on 150 semiconductors to which it gave 1 to 4 eV, HSE06 missed the measured gap by 0.3 eV on average, and was up to about 1 eV too narrow in ionic ones.", "The remaining notes are on the crystal's structure and ground state.", "The gap in r²SCAN+rVV10 is typically 20 to 30% too narrow, by our tests.", "r²SCAN+rVV10 can choose the wrong magnetic order, or give one to a crystal that really has none."], "values": {"refractive_index_at_long_wavelengths": 2.19, "electronic_permittivity": 4.81, "refractive_index_at_589_nm": 2.29, "refractive_index_at_589_nm_by_polarisation": {"along a": 2.33, "along b": 2.21, "along c": 2.34}, "birefringence_at_long_wavelengths": 0.111, "birefringence_at_589_nm": 0.132, "abbe_number": 16, "onset_of_direct_absorption_at_1_per_μm_eV": 3.71, "onset_above_band_gap_eV": 0.08, "onset_of_direct_absorption_at_10_per_μm_eV": 3.9, "direct_absorption_at_589_nm_per_μm": 0, "efficiency_of_an_ideal_solar_cell_0.5_μm_thick_by_direct_absorption_percent": 0.5}, "structure": {"cell": {"a": 4.136, "b": 14.574, "c": 10.766}, "sites": [["Rb", "4c", 0, 0.2598, 0.25], ["Gd", "4a", 0, 0, 0], ["Cd", "4c", 0, 0.5428, 0.25], ["S", "4c", 0, 0.9386, 0.25], ["S", "8f", 0, 0.3757, 0.5485]], "relaxed_in": "r²SCAN+rVV10", "starting_structure": "a calculated one from the Alexandria database"}, "ground_state": {"method": "r²SCAN+rVV10", "program": "dft", "energy_above_hull_meV_per_atom": 40, "magnetic_order": "antiferromagnetic"}, "notes_on_the_results": {"notes": ["Every transition is moved up by 0.61 eV, which makes the least direct gap 3.64 eV, as in HSE06. That is also its band gap.", "The transition across r²SCAN+rVV10's least direct gap is forbidden or nearly so: its Kane energy 2|p|²/m is under 0.01 eV. The first transition at that point whose mean Kane energy is 1 eV or more lies 0.05 eV higher.", "Some polarisation reaches 1 per μm at 3.68 eV, and at 3.76 eV all of them do, a spread of 0.09 eV. By axis, it is first reached at 3.73 eV along a, 3.68 eV along b and 3.76 eV along c.", "Up to 11 eV, the mean ε₂, smoothed by 0.1 eV, has peaks of 6.1 at 5.0 eV and 7.1 at 5.9 eV."]}, "run_times": {"this_property": ["HSE06 single point with band energies (24 atoms, 12 k-points, bands at 7 k-points, spin-polarised): 63 s on 32 vCPUs (Intel Xeon).", "r²SCAN+rVV10 single point with independent-particle optics (24 atoms, 72 k-points, 294 bands, k·p interpolation between the k-points, spin-polarised): 4.9 min on 16 vCPUs (Intel Xeon).", "r²SCAN+rVV10 single point with independent-particle optics (24 atoms, 72 k-points, 1 k-point for the optics, 98 empty bands, spin-polarised): 98 s on 16 vCPUs (Intel Xeon).", "Together these used 2.3 vCPU-hours."]}}